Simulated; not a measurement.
{"formula": "C", "space_group": "Fd-3m", "property": "a dopant's or impurity's charge states, levels and formation energy", "of": {"defect": "Er on C's site"}, "series": ["Guests on C's site in C (Fd-3m)", "Er on C's site in different crystals"], "results": {"r²SCAN": {"method": {"name": "r²SCAN supercell at one k-point, searched from several starting structures in PBEsol, corrected for its size, and set against HSE06's band edges, with the energies of the states that are stable or nearly so from a larger supercell of 280 atoms, with the 4f electrons of Er held in the core, as many as Er³⁺ has", "program": "VASP 6.6.1 for the supercells and the alignment of the band edges, and our DFT code for the host's permittivities, gap in HSE06 and competing phases, with our own scripts for the search, the relaxations and the size correction", "known_error": "As it's run here, 23 levels of single acceptors were 0.20 eV from measured ones on average, or 48% of their mean depth, and mostly too deep. It gave no value for 1 more, which may be the harder ones. The tests of the method as it's run here weren't blind: the calculation, and our rules for which values count, were refined after results on those cases had been seen, though nothing was fitted to them. With earlier builds and no larger supercell, a blind test missed our pass mark on 15 acceptors, whose depths were 0.20 eV from measured ones on average (75% of the mean depth), and mostly too large. Any level at which the 4f shell of Er gains or loses an electron is missing, and so is any charge that needs one. Formation energies were checked only for 8 interstitial 3d metals in Si, and were 0.43 eV (16%) from measured ones on average, and mostly too low.", "formation_energies": "They are VASP's, all raised by 0.12 eV, which is our DFT code's difference from it on single points at a charge of −1, each with its own elements. That is because VASP's PAW files here are lighter. At a charge of +1 the shifted energy still lies about 0.11 eV below our DFT code's."}, "values": {"host_band_gap_in_HSE06_eV": 5.3, "stable_charges": [2, 1, 0, -1], "transition_levels": [{"charges": "+2/+1", "above_valence_band_eV": 0.34, "below_conduction_band_eV": 4.96}, {"charges": "+1/0", "above_valence_band_eV": 1.18, "below_conduction_band_eV": 4.12}, {"charges": "0/-1", "above_valence_band_eV": 2.48, "below_conduction_band_eV": 2.81}], "formation_energy_with_fermi_level_at_valence_band_top_eV": {"+3": 15.2, "+2": 14.44, "+1": 14.78, "0": 15.97, "-1": 18.45}, "formation_energy_with_fermi_level_in_mid_gap_eV": 15.8, "growth_for_these_energies": {"chemical_potentials_from_elements_at_0_K_eV": {"Er": 0.0, "C": 0.0}}, "unpaired_electrons_outside_4f_shells": {"+2": 1, "+1": 0, "0": 1, "-1": 0}, "capture_of_a_carrier": {"charge_before": 0, "captures": "electron", "zero_phonon_line_eV": 2.81, "relaxation_energy_eV": 0.42, "mean_phonon_energy_meV": 67, "huang_rhys_factor": 6.2, "classical_barrier_to_nonradiative_capture_eV": 3.43, "emission_peak_if_radiative_eV": 2.4, "emission_width_at_300_K_eV": 0.43}}, "bader_charges": {"method": "Bader's partition of r²SCAN's density in our DFT code, on VASP's structures and spins, in units of e. They are usually much smaller than formal charges.", "by_the_cell's_charge": {"+2": {"guest": 1.58, "atom_that_it_replaces": 0.0, "nearest_neighbours": [{"element": "C", "count": 4, "mean_charge": -0.29, "in_the_perfect_crystal": 0.0}]}, "+1": {"guest": 1.54, "atom_that_it_replaces": 0.0, "nearest_neighbours": [{"element": "C", "count": 6, "mean_charge": -0.23, "in_the_perfect_crystal": 0.0}]}, "0": {"guest": 1.51, "atom_that_it_replaces": 0.0, "nearest_neighbours": [{"element": "C", "count": 4, "mean_charge": -0.32, "in_the_perfect_crystal": 0.0}]}, "−1": {"guest": 1.45, "atom_that_it_replaces": 0.0, "nearest_neighbours": [{"element": "C", "count": 4, "mean_charge": -0.33, "in_the_perfect_crystal": 0.0}]}}}, "second_code": {"method": "Our DFT code repeated the stable states in r²SCAN as single points on VASP's structures and spins, with its own PAW files and its own energies of the elements. It then searched each for a lower electronic state, with the spin free and the atoms held. The structures, the band edges, any change in a larger supercell and any hydrogen-like estimate are taken from the first calculation, so those aren't checked.", "levels_above_valence_band": {"(+2/+1)": {"VASP_eV": 0.34, "dft_eV": 0.34, "difference_as_percent_of_the_gap": 0.1}, "(+1/0)": {"VASP_eV": 1.18, "dft_eV": 1.16, "difference_as_percent_of_the_gap": -0.5}, "(0/−1)": {"VASP_eV": 2.48, "dft_eV": 2.4, "difference_as_percent_of_the_gap": -1.5}}, "formation_energy_from_the_elements_in_mid_gap": {"VASP_eV": 15.68, "dft_eV": 15.8, "difference_as_percent": 0.8}, "search_by_charge": {"+2": "It found no state more than 0.05 eV lower.", "+1": "It found no state more than 0.05 eV lower.", "0": "It found no state more than 0.05 eV lower.", "−1": "It found no state more than 0.05 eV lower."}}, "g0w0": {"method": "Our DFT code ran G₀W₀ from r²SCAN, without spin–orbit coupling, on the host's own cell, with a k-mesh of 6×6×6, and on the defect's closed shells, with the supercell's 128 sites and one k-point. A closed shell's quasiparticle gives the level with the atoms held, and our own code corrects that for the cell's size, taking its charge as a point. VASP's energy of the relaxation that follows is added where an electron leaves, and subtracted where one arrives. A level that takes several electrons at once is the mean of its steps. These levels weren't converged in the cell's size or checked against measurements, and a d or f level can depend strongly on the functional from which G₀W₀ starts.", "host's_gap_eV": 5.78, "levels": {"(+2/+1)": {"r²SCAN's_level_as_percent_of_HSE06's_gap": 6, "doubt": "Our DFT code warned of this quasiparticle, or it mixes several of r²SCAN's orbitals.", "G₀W₀'s_level_above_its_valence_band_eV": 0.49, "as_percent_of_its_gap": 9, "steps": [{"from_charge": 1, "to_charge": 2, "G₀W₀'s_level_with_the_atoms_held_eV": 0.1, "r²SCAN's_relaxation_energy_in_the_first_supercell_eV": 0.2, "change_in_a_larger_supercell_eV": 0.19}]}, "(+1/0)": {"r²SCAN's_level_as_percent_of_HSE06's_gap": 22, "G₀W₀'s_level_above_its_valence_band_eV": 1.37, "as_percent_of_its_gap": 24, "steps": [{"from_charge": 1, "to_charge": 0, "G₀W₀'s_level_with_the_atoms_held_eV": 1.99, "r²SCAN's_relaxation_energy_in_the_first_supercell_eV": 0.25, "change_in_a_larger_supercell_eV": -0.38}]}, "(0/−1)": {"r²SCAN's_level_as_percent_of_HSE06's_gap": 47, "G₀W₀'s_level_above_its_valence_band_eV": 2.69, "as_percent_of_its_gap": 47, "steps": [{"from_charge": -1, "to_charge": 0, "G₀W₀'s_level_with_the_atoms_held_eV": 2.77, "r²SCAN's_relaxation_energy_in_the_first_supercell_eV": 0.39, "change_in_a_larger_supercell_eV": -0.46}]}}}}, "HSE06": {"method": {"name": "HSE06 supercell at one k-point, with the atoms relaxed from where r²SCAN left them after a search in PBEsol, and corrected for its size, with r²SCAN's changes of energy in a larger supercell of 280 atoms, with the 4f electrons of Er held in the core, as many as Er³⁺ has", "program": "Our DFT code, after the semilocal runs in VASP 6.6.1, with our own scripts for the search, the relaxations and the size correction", "known_error": "As it's run here, 22 levels of single acceptors were 0.12 eV from measured ones on average, or 29% of their mean depth. It gave no value for 2 more, which may be the harder ones. The tests of the method as it's run here weren't blind: the calculation, and our rules for which values count, were refined after results on those cases had been seen, though nothing was fitted to them. Any level at which the 4f shell of Er gains or loses an electron is missing, and so is any charge that needs one."}, "values": {"host_band_gap_eV": 5.3, "stable_charges": [2, 1, 0, -1], "transition_levels": [{"charges": "+2/+1", "above_valence_band_eV": 0.17, "below_conduction_band_eV": 5.13}, {"charges": "+1/0", "above_valence_band_eV": 1.01, "below_conduction_band_eV": 4.29}, {"charges": "0/-1", "above_valence_band_eV": 2.28, "below_conduction_band_eV": 3.02}], "capture_of_a_carrier": {"charge_before": 0, "captures": "electron", "zero_phonon_line_eV": 3.02, "relaxation_energy_eV": 0.44, "mean_phonon_energy_meV": 68, "huang_rhys_factor": null, "classical_barrier_to_nonradiative_capture_eV": 3.81, "emission_peak_if_radiative_eV": 2.58, "emission_width_at_300_K_eV": 0.44}}}, "DD-RSH-CAM": {"method": {"name": "DD-RSH-CAM supercell at one k-point, with the atoms relaxed from where r²SCAN left them after a search in PBEsol, and corrected for its size, with r²SCAN's changes of energy in a larger supercell of 280 atoms, with the 4f electrons of Er held in the core, as many as Er³⁺ has", "program": "Our DFT code, after the semilocal runs in VASP 6.6.1, with our own scripts for the search, the relaxations and the size correction", "known_error": "As it's run here, 20 levels of single acceptors were 0.53 eV from measured ones on average, or 122% of their mean depth, and mostly too deep. We count that as a miss. It gave no value for 4 more, which may be the harder ones. The tests of the method as it's run here weren't blind: the calculation, and our rules for which values count, were refined after results on those cases had been seen, though nothing was fitted to them. Any level at which the 4f shell of Er gains or loses an electron is missing, and so is any charge that needs one."}, "values": {"host_band_gap_eV": 5.56, "stable_charges": [2, 1, 0, -1], "transition_levels": [{"charges": "+2/+1", "above_valence_band_eV": 0.37, "below_conduction_band_eV": 5.19}, {"charges": "+1/0", "above_valence_band_eV": 1.21, "below_conduction_band_eV": 4.35}, {"charges": "0/-1", "above_valence_band_eV": 2.49, "below_conduction_band_eV": 3.07}], "capture_of_a_carrier": {"charge_before": 0, "captures": "electron", "zero_phonon_line_eV": 3.07, "relaxation_energy_eV": 0.44, "mean_phonon_energy_meV": 69, "huang_rhys_factor": null, "classical_barrier_to_nonradiative_capture_eV": 3.94, "emission_peak_if_radiative_eV": 2.63, "emission_width_at_300_K_eV": 0.44}}}}, "formation_energy_from_the_elements_in_mid_gap": {"about": "The guest comes from its element at 0 K, and any atom that it replaces returns to its own, so no compound limits their chemical potentials. The Fermi level is in the middle of HSE06's gap, and each method has its own lowest charge there. The elements have r²SCAN's structures and magnetic orders in each method, but for weak moments and moves worth under 0.05 eV, and any change that r²SCAN found in a larger supercell is added in each. Unless it's noted otherwise, the r²SCAN and rev-vdW-DF2 values are VASP's, shifted by our DFT code's difference from it on single points in r²SCAN. The HSE06 value comes from the same code and supercells as its levels, with no dispersion forces. The rev-vdW-DF2 value comes from single points in VASP on r²SCAN's structures and spins, at each charge within 0.5 eV of the lowest in r²SCAN. HSE06's and rev-vdW-DF2's formation energies haven't been checked against measurements. The 4f electrons of Er are held in the core, in the metal too, which may move all these values alike by some tenths of an eV.", "r²SCAN": {"program": "VASP, shifted towards our DFT code", "charge": -1, "energy_eV": 15.8}, "HSE06": {"program": "our DFT code", "charge": -1, "energy_eV": 16.08, "by_charge_with_fermi_level_at_valence_band_top_eV": {"+2": 15.27, "+1": 15.44, "0": 16.45, "−1": 18.73}}, "rev-vdW-DF2": {"program": "VASP, shifted towards our DFT code", "charge": -1, "energy_eV": 15.59}, "agreement": {"on_the_sign": "they agree", "spread_eV": 0.49, "spread_as_percent_of_the_mean_size": 3}}, "explaining_quantities": {"about": "These are for the first supercell, and the charges that came out stable, except those whose energy is only an estimate. Each functional relaxes from the last one's structure, and stops once it's predicted to gain under 8 meV more (16 in r²SCAN, after its first step), so distances may be a few hundredths of an Å off its own minimum, or still the last one's. One k-point can split bonds that should be equal, by as much as 6% for a soft centre in a narrow gap, and so a splitting of that size doesn't show a real distortion. A guest's move off its site may be false too. Orbitals are Kohn–Sham ones at the supercell's one k-point, which misses the band edges, and count from that functional's own valence-band top with no correction for the cell's charge, so they aren't transition levels. The nearest atoms needn't all be bonded.", "host_band_edges_on_r²SCAN's_structure_with_the_mean_potentials_aligned": {"r²SCAN": {"valence_band_top_eV": 0.0, "conduction_band_bottom_eV": 4.33}, "HSE06": {"valence_band_top_eV": -0.6, "conduction_band_bottom_eV": 4.7}}, "host_static_permittivity_in_r²SCAN_principal_values": [5.8, 5.8, 5.8], "r²SCAN": {"moments_and_shares": "within VASP's atomic spheres", "nearest_atoms_of_the_replaced_atom_Å": {"C": [1.54, 1.54, 1.54, 1.54]}, "by_charge": {"+2": {"nearest_atoms_Å": {"C": [1.91, 1.93, 2.05, 2.05, 2.35, 2.36, 2.37, 2.37]}, "guest_off_its_site_Å": 0.34, "largest_move_of_a_host_atom_Å": 0.55, "the_cell's_moment_μB": 1, "moment_on_the_guest_μB": 0.3, "highest_filled_orbital": {"eV": 0.15, "percent_on_the_guest": 40}, "lowest_empty_orbital": {"eV": 0.5, "percent_on_the_guest": 37}}, "+1": {"nearest_atoms_Å": {"C": [1.9, 1.91, 2.05, 2.05, 2.32, 2.32, 2.33, 2.33]}, "guest_off_its_site_Å": 0.42, "largest_move_of_a_host_atom_Å": 0.56, "the_cell's_moment_μB": 0, "highest_filled_orbital": {"eV": 0.5, "percent_on_the_guest": 38}, "lowest_empty_orbital": {"eV": 1.41, "percent_on_the_guest": 36}}, "0": {"nearest_atoms_Å": {"C": [1.92, 1.93, 2.02, 2.03, 2.38, 2.38, 2.39]}, "guest_off_its_site_Å": 0.31, "largest_move_of_a_host_atom_Å": 0.54, "the_cell's_moment_μB": 1, "moment_on_the_guest_μB": 0.37, "highest_filled_orbital": {"eV": 1.21, "percent_on_the_guest": 37}, "lowest_empty_orbital": {"eV": 2.26, "percent_on_the_guest": 42}}, "-1": {"nearest_atoms_Å": {"C": [1.94, 1.95, 1.98, 1.99]}, "largest_move_of_a_host_atom_Å": 0.46, "the_cell's_moment_μB": 0, "highest_filled_orbital": {"eV": 1.84, "percent_on_the_guest": 44}, "lowest_empty_orbital": {"eV": 4.98, "percent_on_the_guest": 14}}}}, "HSE06": {"moments_and_shares": "Hirshfeld's and Voronoi's, in our DFT code", "nearest_atoms_of_the_replaced_atom_Å": {"C": [1.54, 1.54, 1.54, 1.54]}, "by_charge": {"+2": {"nearest_atoms_Å": {"C": [1.9, 1.91, 2.07, 2.12, 2.3, 2.31, 2.35, 2.36]}, "guest_off_its_site_Å": 0.41, "largest_move_of_a_host_atom_Å": 0.56, "the_cell's_moment_μB": 1, "moment_on_the_guest_μB": 0.13, "highest_filled_orbital": {"eV": 0.16, "percent_on_the_guest": 12}, "lowest_empty_orbital": {"eV": 1.47, "percent_on_the_guest": 11}}, "+1": {"nearest_atoms_Å": {"C": [1.88, 1.89, 2.05, 2.05, 2.31, 2.32, 2.32, 2.32]}, "guest_off_its_site_Å": 0.44, "largest_move_of_a_host_atom_Å": 0.55, "the_cell's_moment_μB": 0, "highest_filled_orbital": {"eV": 0.48, "percent_on_the_guest": 10}, "lowest_empty_orbital": {"eV": 2.18, "percent_on_the_guest": 11}}, "0": {"nearest_atoms_Å": {"C": [1.92, 1.92, 2.01, 2.02, 2.38, 2.38, 2.4, 2.4]}, "guest_off_its_site_Å": 0.31, "largest_move_of_a_host_atom_Å": 0.54, "the_cell's_moment_μB": 1, "moment_on_the_guest_μB": 0.15, "highest_filled_orbital": {"eV": 1.25, "percent_on_the_guest": 12}, "lowest_empty_orbital": {"eV": 2.97, "percent_on_the_guest": 14}}, "-1": {"nearest_atoms_Å": {"C": [1.94, 1.94, 1.98, 1.98]}, "largest_move_of_a_host_atom_Å": 0.46, "the_cell's_moment_μB": 0, "highest_filled_orbital": {"eV": 1.87, "percent_on_the_guest": 15}, "lowest_empty_orbital": {"eV": 5.94, "percent_on_the_guest": 5}}}}, "DD-RSH-CAM": {"moments_and_shares": "Hirshfeld's and Voronoi's, in our DFT code", "nearest_atoms_of_the_replaced_atom_Å": {"C": [1.54, 1.54, 1.54, 1.54]}, "by_charge": {"+2": {"nearest_atoms_Å": {"C": [1.91, 1.91, 2.06, 2.11, 2.32, 2.32, 2.36, 2.36]}, "guest_off_its_site_Å": 0.39, "largest_move_of_a_host_atom_Å": 0.55, "the_cell's_moment_μB": 1, "moment_on_the_guest_μB": 0.13, "highest_filled_orbital": {"eV": 0.12, "percent_on_the_guest": 12}, "lowest_empty_orbital": {"eV": 1.85, "percent_on_the_guest": 11}}, "+1": {"nearest_atoms_Å": {"C": [1.88, 1.89, 2.05, 2.06, 2.31, 2.32, 2.32, 2.32]}, "guest_off_its_site_Å": 0.44, "largest_move_of_a_host_atom_Å": 0.55, "the_cell's_moment_μB": 0, "highest_filled_orbital": {"eV": 0.48, "percent_on_the_guest": 9}, "lowest_empty_orbital": {"eV": 2.61, "percent_on_the_guest": 11}}, "0": {"nearest_atoms_Å": {"C": [1.92, 1.93, 2.02, 2.03, 2.38, 2.38, 2.4, 2.4]}, "guest_off_its_site_Å": 0.31, "largest_move_of_a_host_atom_Å": 0.54, "the_cell's_moment_μB": 1, "moment_on_the_guest_μB": 0.15, "highest_filled_orbital": {"eV": 1.23, "percent_on_the_guest": 11}, "lowest_empty_orbital": {"eV": 3.39, "percent_on_the_guest": 14}}, "-1": {"nearest_atoms_Å": {"C": [1.94, 1.95, 1.98, 1.99]}, "largest_move_of_a_host_atom_Å": 0.46, "the_cell's_moment_μB": 0, "highest_filled_orbital": {"eV": 1.85, "percent_on_the_guest": 15}, "lowest_empty_orbital": {"eV": 6.21, "percent_on_the_guest": 5}}}}}, "structure": {"host": {"relaxed_in": "r²SCAN", "relaxed_by": "our DFT code", "origin_choice": 2, "cell": {"a": 3.56}, "sites": [["C", "8a", 0.125, 0.125, 0.125]], "starting_structure": "a measured one from the Crystallography Open Database"}, "defect_in_r²SCAN": {"supercell_vectors_Å": [[7.119, -7.119, 0.0], [7.119, 0.0, 7.119], [0.0, -7.119, 7.119]], "the_16_nearest_atoms_from_the_guest_by_charge_Å": {"+2": [["C", -0.77, -1.24, -1.23], ["C", -0.77, 1.25, 1.25], ["C", 1.41, -1.05, 1.05], ["C", 1.42, 1.06, -1.04], ["C", -1.47, -0.04, -1.84], ["C", -1.47, -1.85, -0.04], ["C", -1.47, 1.85, 0.06], ["C", -1.47, 0.05, 1.86], ["C", 0.35, 1.8, -1.79], ["C", 0.36, -1.8, 1.8], ["C", -2.33, 0.88, -0.87], ["C", -2.33, -0.87, 0.88], ["C", 0.36, -1.86, -1.85], ["C", 0.36, 1.86, 1.87], ["C", 2.14, 0.0, -1.79], ["C", 2.15, -1.8, 0.01]], "+1": [["C", -0.7, -1.26, -1.24], ["C", -0.7, 1.25, 1.26], ["C", 1.48, 1.0, -0.99], ["C", 1.47, -1.01, 1.01], ["C", -1.4, -0.06, -1.85], ["C", -1.4, 1.85, 0.06], ["C", -1.39, -1.86, -0.04], ["C", -1.39, 0.04, 1.86], ["C", 0.45, 1.79, -1.78], ["C", -2.25, 0.87, -0.87], ["C", -2.25, -0.88, 0.88], ["C", 0.45, -1.8, 1.8], ["C", 0.45, -1.87, -1.85], ["C", 0.45, 1.85, 1.87], ["C", -0.46, 0.87, -2.67], ["C", -0.46, 2.68, -0.87]], "0": [["C", -0.83, 1.21, 1.23], ["C", -0.84, -1.24, -1.21], ["C", 1.4, 1.02, -1.02], ["C", 1.39, -1.05, 1.04], ["C", -1.52, 1.83, 0.06], ["C", -1.52, -0.06, -1.84], ["C", -1.51, 0.03, 1.85], ["C", -1.51, -1.86, -0.03], ["C", 0.35, 1.78, -1.79], ["C", 0.35, -1.81, 1.81], ["C", 0.31, 1.83, 1.86], ["C", 0.31, -1.87, -1.84], ["C", -2.36, 0.86, -0.87], ["C", -2.36, -0.89, 0.89], ["C", 2.13, 1.79, 0.0], ["C", 2.13, 0.0, -1.79]], "-1": [["C", -1.03, 1.14, 1.18], ["C", -1.04, -1.19, -1.15], ["C", 1.25, 1.09, -1.09], ["C", 1.23, -1.11, 1.1], ["C", -1.72, 1.81, 0.05], ["C", -1.72, -0.06, -1.82], ["C", -1.72, 0.02, 1.84], ["C", -1.72, -1.85, -0.03], ["C", 0.15, 1.8, -1.8], ["C", 0.08, 1.81, 1.84], ["C", 0.15, -1.83, 1.82], ["C", 0.08, -1.85, -1.82], ["C", 1.93, 1.8, -0.02], ["C", 1.93, 0.01, -1.8], ["C", 1.93, -0.05, 1.83], ["C", 1.93, -1.83, 0.04]]}}}, "notes": {"on all the methods": ["Charges from +3 to −1 were calculated, in a supercell of 128 atoms whose images lie 10.1 Å apart. There, at one mean-value k-point, away from Γ, VASP relaxed 64 defect structures with PBEsol, and then, with r²SCAN, the best at each charge that the defect held. A relaxation stops, often at its first step in the second functional, once it is predicted to gain under 4 meV more in the first or 8 meV in the second (16 after its first step), and that gain is counted. One that runs out of steps may have up to 50 meV left. The size correction (after Kumagai and Oba) uses a static permittivity of 5.8. Of the structures in PBEsol, 40 began from random distortions, at charges of +2, +1, 0 and −1. Where PBEsol left other forms near the best there, the lowest few were relaxed in r²SCAN too. That stage, with its finds carried to nearby charges, lowered the first supercell's own state by 0.30 eV at +1.", "At a charge of −1 the larger supercell changed the energy by far more than is usual, so the two cells may have relaxed to different structures, and the energies and levels there are less sure.", "Only the nearest neighbours are listed, so longer bonds may be left out.", "Every value leaves out spin–orbit coupling, which in r²SCAN hardly changes the host's gap.", "The host was relaxed with its symmetry kept. On a coarser k-mesh that both codes took, VASP's gap with the supercell's PAW files differs from our DFT code's in HSE06 by −0.018 eV (−0.3%), and in DD-RSH-CAM by −0.009 eV (−0.2%).", "DD-RSH-CAM's share of exact exchange comes from the electronic permittivity in r²SCAN, and wasn't made self-consistent. Fitted to the screening in the random-phase approximation on r²SCAN's bands, its inverse range is 1.68 Å⁻¹.", "The search can still miss a lower structure. In 91 settled defects of a random sample, twelve further random starting structures at each charge that they held lowered the least energy at some Fermi level by over 0.1 eV in 11, in r²SCAN's first supercell. The median of those falls was 0.4 eV (17% of the gap), and the largest 1.9 eV. Counting unstable charges too, 27 of 424 states fell by over 0.1 eV. This record's values include no such further random structures.", "At a charge of +1, the stage with random starts replaced the search's earlier state, for a gain of under 0.5 eV. That earlier state didn't go on to any larger supercell or hybrid, where it could be the lower. ", "To scale any error here, 0.1 eV is 1.9% of this crystal's gap in HSE06. The tests and other runs of ours that the methods' notes cite mostly used earlier builds of the programs."], "on r²SCAN": ["Aligned by the mean electrostatic potential, HSE06's valence-band top lies 0.60 eV below r²SCAN's, and its conduction-band bottom 0.38 eV above r²SCAN's, whose gap is 4.33 eV with the supercell's settings. Unless it is said below, a deep level stays put while those edges move, so its depth changes by that edge's shift.", "With r²SCAN, VASP also relaxed the states that are stable or nearly so in a larger supercell, of 280 atoms whose images lie 12.8 Å apart, and corrected them likewise. That changed their energies by −0.06 eV at +2, +0.13 eV at +1, −0.24 eV at 0 and −0.70 eV at −1. The results include those changes, while the structures are the first cell's. Any other charge takes the change of the nearest one that was repeated. Counting from the valence-band top, the first cell alone gave (+2/+1) at 0.15 eV; (+1/0) at 1.56 eV; (0/−1) at 2.94 eV. A still larger cell might move (+2/+1), (+1/0), (0/−1) and the formation energy by up to as much again, either way.", "At a charge of −1, it has 4 C at 1.94 to 1.99 Å, where C had 4 C at 1.54 Å. At a charge of 0, with one unpaired electron and 77% of the atoms' spin on one Er and two C, it has 4 C at 1.92 to 2.03 Å, where C had 4 C at 1.54 Å, and lies 0.3 Å off the site. At a charge of +1, it has 6 C at 1.90 to 2.32 Å, where C had 5 C at 1.54 to 2.52 Å, and lies 0.4 Å off the site. At a charge of +2, with one unpaired electron and 72% of the atoms' spin on one Er and two C, it has 4 C at 1.91 to 2.05 Å, where C had 4 C at 1.54 Å, and lies 0.3 Å off the site.", "At a charge of 0 the defect can capture an electron from the conduction-band bottom, which frees 2.81 eV. The atoms then move, by 2.6 amu^½ Å in mass-weighted distance, and give 0.42 eV to phonons, so the emission peaks at 2.40 eV. That relaxation includes its change of +0.06 eV from the first supercell to the larger one in r²SCAN, since that cell changed the two charges' energies unequally. By the forces that set off that motion, the phonons' mean energy is 67 meV, and so the Huang–Rhys factor is 6.2. That makes the band 0.40 eV wide at half its height in the cold, and 0.43 eV at 300 K. The two states' parabolas cross 3.4 eV up, which is the classical barrier to capture without light. Any error in HSE06's gap passes into these energies. Stiff modes rule the phonons' mean energy, so the Huang–Rhys factor is a lower bound. This isn't the light of a transition within Er's own d or f shells, which wasn't calculated. In our tests of an earlier version of this method in GaN, emission peaks were 0.15 to 0.9 eV too low, or 4 to 26% of its gap.", "The 4f electrons of Er are held in the core, so any band edge, level or trapping that they would bring is left out.", "At a charge of +3, where it isn't stable, the last carriers may be the band's own, which only so small a cell holds near the defect. The size correction reaches 3.4 eV in the first supercell, so the energy at a charge of +3 and +2 is less sure. The level (+2/+1) lies inside r²SCAN's own valence band, and would leave the gap if it moved with that edge to HSE06's. HSE06 often makes so wide a gap too narrow, by a few tenths of an eV or, in the widest, by over 2 eV, so levels may lie further from one edge or both than is given, and one just inside the true gap may be missed. The edges' error also passes into the formation energies of charged states, and of those with a shallow or localised carrier.", "The formation energies count from the elements at 0 K, and not from a real growth, since a compound that limits that is held out so that predictions can be checked on it. So they don't tell how readily the defect forms, and may be below zero."], "on HSE06": ["Our DFT code then relaxed the perfect cell and six of the defect's structures in HSE06, on the same lattice. The perfect cell's atoms hardly moved. The valence-band top is the perfect cell's highest level, moved by HSE06's step from its k-point to the true top, and the gap of 5.3 eV is HSE06's by our DFT code.", "At each structure's end our DFT code searched for a lower electronic state, with the net spin free. The atoms were held in that search, so it can miss a state that is lower only once they have moved. For the states that count it found none more than 0.03 eV lower.", "With r²SCAN, VASP also relaxed the states that are stable or nearly so in a larger supercell, of 280 atoms whose images lie 12.8 Å apart, and corrected them likewise. That changed their energies by −0.06 eV at +2, +0.13 eV at +1, −0.24 eV at 0 and −0.70 eV at −1. HSE06 wasn't run in that cell, and its energies at those charges are given the same changes. A still larger cell might move a level by up to as much again, either way. Any other charge takes the change of the nearest one that was repeated.", "As the Fermi level rises through the gap, the defect's charge goes from +2 to +1, then 0, then −1. (+2/+1) lies 0.17 eV above the valence-band top and 5.13 eV below the conduction-band bottom. (+1/0) lies 1.01 eV above the valence-band top and 4.29 eV below the conduction-band bottom. (0/−1) lies 2.28 eV above the valence-band top and 3.02 eV below the conduction-band bottom.", "Counting from the valence-band top, the study from r²SCAN's energies, in the same gap, has (+2/+1) at 0.34 eV; (+1/0) at 1.18 eV; (0/−1) at 2.48 eV.", "At a charge of −1, it has 4 C at 1.94 to 1.98 Å, where C had 4 C at 1.54 Å. At a charge of 0, with one unpaired electron and 62% of the atoms' spin on two C and one Er, it has 4 C at 1.92 to 2.02 Å, where C had 4 C at 1.54 Å, and lies 0.3 Å off the site. At a charge of +1, it has 4 C at 1.88 to 2.05 Å, where C had 4 C at 1.54 Å, and lies 0.4 Å off the site. At a charge of +2, with one unpaired electron and 42% of the atoms' spin on one C, it has 6 C at 1.90 to 2.31 Å, where C had 4 C at 1.54 Å, and lies 0.4 Å off the site.", "The defect's own relaxation in HSE06 gained 0.02 eV at +3, 0.10 eV at +2, 0.01 eV at +1, 0.00 eV at 0 and 0.01 eV at −1.", "At a charge of 0 the defect can capture an electron from the conduction-band bottom, which frees 3.02 eV. The atoms then move, by 2.7 amu^½ Å in mass-weighted distance, and give 0.44 eV to phonons, so the emission peaks at 2.58 eV. That relaxation includes its change of +0.06 eV from the first supercell to the larger one in r²SCAN, since that cell changed the two charges' energies unequally. By the forces that set off that motion, the phonons' mean energy is 68 meV. That makes the band 0.41 eV wide at half its height in the cold, and 0.44 eV at 300 K. The two states' parabolas cross 3.8 eV up, which is the classical barrier to capture without light. Any error in HSE06's gap passes into these energies. Stiff modes rule the phonons' mean energy, and far softer ones the atoms' motion, so that Huang–Rhys factor can't be trusted. This isn't the light of a transition within Er's own d or f shells, which wasn't calculated. This hybrid's light, as it's calculated here, wasn't checked against measurement.", "The 4f electrons of Er are held in the core, so any band edge, level or trapping that they would bring is left out. That near the valence-band top, and at so high a charge, (+2/+1) may not lie in the gap at all, given the error of the correction for the cell's size.", "HSE06 often makes so wide a gap too narrow, by a few tenths of an eV or, in the widest, by over 2 eV, so levels may lie further from one edge or both than is given, and one just inside the true gap may be missed."], "on DD-RSH-CAM": ["Our DFT code then relaxed the perfect cell and six of the defect's structures in DD-RSH-CAM, on the same lattice. The perfect cell's atoms hardly moved. The valence-band top is the perfect cell's highest level, moved by DD-RSH-CAM's step from its k-point to the true top, and the gap of 5.6 eV is DD-RSH-CAM's by our DFT code. DD-RSH-CAM's share of exact exchange falls from 100% at short range to 17% at long range, which is the inverse of the crystal's electronic permittivity, and is half way between at 0.3 Å.", "At each structure's end our DFT code searched for a lower electronic state, with the net spin free. The atoms were held in that search, so it can miss a state that is lower only once they have moved. For the states that count it found none more than 0.03 eV lower.", "With r²SCAN, VASP also relaxed the states that are stable or nearly so in a larger supercell, of 280 atoms whose images lie 12.8 Å apart, and corrected them likewise. That changed their energies by −0.06 eV at +2, +0.13 eV at +1, −0.24 eV at 0 and −0.70 eV at −1. DD-RSH-CAM wasn't run in that cell, and its energies at those charges are given the same changes. A still larger cell might move a level by up to as much again, either way. Any other charge takes the change of the nearest one that was repeated.", "As the Fermi level rises through the gap, the defect's charge goes from +2 to +1, then 0, then −1. (+2/+1) lies 0.37 eV above the valence-band top and 5.19 eV below the conduction-band bottom. (+1/0) lies 1.21 eV above the valence-band top and 4.35 eV below the conduction-band bottom. (0/−1) lies 2.49 eV above the valence-band top and 3.07 eV below the conduction-band bottom.", "Counting from the valence-band top, the study from r²SCAN's energies, in HSE06's gap of 5.3 eV, has (+2/+1) at 0.34 eV; (+1/0) at 1.18 eV; (0/−1) at 2.48 eV. That puts (+2/+1) 4.96 eV, (+1/0) 4.12 eV and (0/−1) 2.81 eV below HSE06's conduction-band bottom.", "At a charge of −1, it has 4 C at 1.94 to 1.99 Å, where C had 4 C at 1.54 Å. At a charge of 0, with one unpaired electron and 62% of the atoms' spin on two C and one Er, it has 4 C at 1.92 to 2.03 Å, where C had 4 C at 1.54 Å, and lies 0.3 Å off the site. At a charge of +1, it has 4 C at 1.88 to 2.06 Å, where C had 4 C at 1.54 Å, and lies 0.4 Å off the site. At a charge of +2, with one unpaired electron and 41% of the atoms' spin on one C, it has 6 C at 1.91 to 2.32 Å, where C had 5 C at 1.54 to 2.52 Å, and lies 0.4 Å off the site.", "The defect's own relaxation in DD-RSH-CAM gained 0.02 eV at +3, 0.11 eV at +2, 0.01 eV at +1, 0.00 eV at 0 and 0.00 eV at −1.", "At a charge of 0 the defect can capture an electron from the conduction-band bottom, which frees 3.07 eV. The atoms then move, by 2.7 amu^½ Å in mass-weighted distance, and give 0.44 eV to phonons, so the emission peaks at 2.63 eV. That relaxation includes its change of +0.06 eV from the first supercell to the larger one in r²SCAN, since that cell changed the two charges' energies unequally. By the forces that set off that motion, the phonons' mean energy is 69 meV. That makes the band 0.41 eV wide at half its height in the cold, and 0.44 eV at 300 K. The two states' parabolas cross 3.9 eV up, which is the classical barrier to capture without light. Any error in DD-RSH-CAM's gap passes into these energies. Stiff modes rule the phonons' mean energy, and far softer ones the atoms' motion, so that Huang–Rhys factor can't be trusted. This isn't the light of a transition within Er's own d or f shells, which wasn't calculated. This hybrid's light, as it's calculated here, wasn't checked against measurement.", "The 4f electrons of Er are held in the core, so any band edge, level or trapping that they would bring is left out."]}, "run_times": ["HSE06 single point, with a search for lower states, in our DFT code, 2 runs (128 atoms): 171 to 307 s each on 8 vCPUs (AMD EPYC, Intel Xeon).", "HSE06 relaxation, with a search for lower states, in our DFT code, 7 runs (128 atoms): 70 to 1,419 s each on 8 vCPUs (AMD EPYC, Intel Xeon).", "HSE06 band edges of the host in our DFT code (2 atoms): 4 s on 16 vCPUs (AMD EPYC).", "DD-RSH-CAM single point, with a search for lower states, in our DFT code, 2 runs (128 atoms): 249 to 358 s each on 8 vCPUs (AMD EPYC, Intel Xeon).", "DD-RSH-CAM relaxation, with a search for lower states, in our DFT code, 7 runs (128 atoms): 87 to 3,858 s each on 8 vCPUs (AMD EPYC, Intel Xeon).", "DD-RSH-CAM band edges of the host in our DFT code (2 atoms): 5 s on 16 vCPUs (AMD EPYC).", "HSE06 single point of a reference in our DFT code, 2 runs (2 to 4 atoms): 21 to 24 s each on 8 vCPUs (AMD EPYC).", "r²SCAN single point, with a search for lower states, in our DFT code, 5 runs (128 atoms): 69 to 188 s each on 8 vCPUs (AMD EPYC, Intel Xeon).", "r²SCAN single point of a reference in our DFT code, 2 runs (2 to 4 atoms): 4 to 5 s each on 8 vCPUs (AMD EPYC).", "G₀W₀ of the host in our DFT code (2 atoms): 4 s on 32 vCPUs (AMD EPYC).", "G₀W₀ of a doped supercell in our DFT code, 2 runs (128 atoms): 44 to 291 s each on 16 vCPUs (Intel Xeon)."]}